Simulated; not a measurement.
{"formula": "Mn2FeRh9", "space_group": "P4/mmm", "property": "orbital make-up of the electronic states", "method": {"name": "r²SCAN, with Löwdin's projections of the states", "program": "our DFT code", "known_error": "In our tests on 61 crystals, our DFT code and VASP agreed within 0.05 eV on a centre and 1 point on a share nine times in ten, but another choice of orbitals often changes a share by 10 to 60% of itself, and typically moves a centre by 0.1 eV, or by 0.3 for an early metal's d and 0.7 for a metal's p."}, "notes": ["Our DFT code projects the states on free atoms' orbitals, made orthogonal by Löwdin's method, and our own script averages over energy, so counts and shares are approximate.", "A shell's centre is the mean energy of the middle 80% of its filled states, over all its element's atoms, and its marks are the means around their 10% and 90% points. Its count includes its share of the bonds, so a formally empty shell has one too.", "Energies are from the Fermi level, and states are counted down to −12 eV. A shell may have gaps between its marks, so its centre is a mean and needn't be a level. Weight in a distant band can pull a mark far out, and the centre too.", "Densities of states are of both spins, and are converged to about 5%, except beside narrow peaks and in dips. Those at the Fermi level are averaged over about 0.1 eV, so beside a steep edge they take in its tail.", "The rest of the states lies in shells that aren't named, such as most elements' outer s, or in no orbital, as between the atoms. Most metals' empty p shells aren't projected on, so their neighbours' counts and shares take in part of that weight.", "The remaining notes are on the crystal's structure and ground state.", "r²SCAN puts the magnetic metals Cr, Fe and Co too low in energy beside many of their compounds, so one that has been made can seem unstable, most of all where that element is among its competing phases.", "r²SCAN can give a metal moments that are too large, or that the real one lacks, and can choose the wrong order."], "structure": {"cell": {"a": 3.786, "c": 11.412}, "sites": [["Mn", "2g", 0, 0, 0.3325], ["Fe", "1a", 0, 0, 0], ["Rh", "1c", 0.5, 0.5, 0], ["Rh", "2e", 0, 0.5, 0.5], ["Rh", "2h", 0.5, 0.5, 0.3325], ["Rh", "4i", 0, 0.5, 0.1641]], "relaxed_in": "r²SCAN", "starting_structure": "a calculated one from the Alexandria database"}, "values": {"filled_shells": {"Mn 3d": {"electrons_per_atom": 5.5, "centre_eV": -2.85, "lower_mark_eV": -4.9, "upper_mark_eV": -0.8}, "Fe 3d": {"electrons_per_atom": 6.4, "centre_eV": -3.6, "lower_mark_eV": -5.4, "upper_mark_eV": -1.0}, "Rh 4d": {"electrons_per_atom": 8.3, "centre_eV": -2.84, "lower_mark_eV": -5.1, "upper_mark_eV": -0.6}}, "states_at_the_fermi_level_per_eV_per_atom": 0.91, "mean_states_per_eV_per_atom_in_ranges_from_the_fermi_level": {"−1.5 to 0 eV": 1.41, "−0.3 to 0 eV": 1.06, "0 to 0.3 eV": 0.8, "0 to 1.5 eV": 0.87}, "shares_at_the_fermi_level_percent": {"Rh 4d": 79, "Mn 3d": 9, "Fe 3d": 3, "the rest": 10}, "states_at_the_fermi_level_per_eV_per_atom_of_its_element": {"Mn 3d": 0.47, "Fe 3d": 0.34, "Rh 4d": 0.96}}, "ground_state": {"method": "r²SCAN", "program": "our DFT code", "energy_above_hull_meV_per_atom": 20, "magnetic_order": "antiferromagnetic"}, "notes_on_the_results": {"notes": ["Within 1.5 eV of the Fermi level the density of states, per eV and atom and averaged over about 0.1 eV, is highest (1.76) at −1.25 eV. Within 1.5 eV of the Fermi level it is lowest (0.58) at the upper end of that range."]}, "run_times": {"this_property": ["Our DFT code, r²SCAN single point with density of states (24 atoms, 243 k-points, 867-point k-mesh for the density of states, spin-polarised): 2.0 min on 16 vCPUs (Intel Xeon)."]}}